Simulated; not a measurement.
{"fragment": "RuH2(PF3)4", "formula": "RuP4H2F12", "face": "CsCl-type RuSi(110)", "about": "Part of a network of reactions for the thermal atomic layer deposition of RuSi on itself. The slab was cut from the crystal at rev-vdW-DF2's lattice (a = 2.931 Å), and is 6.3 Å thick, with its lowest 50% of atoms held and Ru and Si outermost. In rev-vdW-DF2 it had the lowest surface energy of 8 endings of 5 low-index faces that aren't polar, each in its smallest cell, at chemical potentials midway between those of the film's equilibria with its two neighbouring solids. In rev-vdW-DF2's tests of this slab with Cl, CO and an adatom, a finer k-mesh than the energies' moved an energy of adsorption by up to 0.03 eV (1.5%), a wider cell (where the site was the same) by 0.02 eV (1.1%), and more held layers by 0.04 eV (2.2%), where the percentages are of those energies' mean size. The film is taken to be this form of the crystal, though it may grow in another, or be amorphous.", "method": "Plane-wave PAW DFT. rev-vdW-DF2 made the structures and vibrations, from starts that learned potentials proposed, and r²SCAN+rVV10, optB88-vdW and RPBE are single points on those structures. optB88-vdW is close kin to rev-vdW-DF2, so their agreement shows little, and RPBE has no dispersion, so it binds large fragments too weakly. A star marks what is adsorbed. Each fragment is alone in its cell on a clean face, where a film that grows is crowded and rough. Energies are electronic, with no zero-point energy unless they say so. The slab is Ru56Si56, with its lowest 56 atoms held, in a cell of 1.70 nm² by 27.5 Å, with a dipole correction. Its k-mesh is 2×2 shifted for structures and 3×3 for energies, which are extrapolated from a Gaussian smearing of 0.2 eV. Each energy had a search for lower electronic states. rev-vdW-DF2's also tested for a magnet, and the other methods have spin only where it found one. Free molecules and solids were relaxed in rev-vdW-DF2 too, in cells and meshes of their own, and each method has one cutoff for them and the slab. Atoms count as bonded within 1.22 times the sum of their covalent radii plus 0.1 Å, and hollows of different stacking aren't told apart. Wavenumbers are with the slab held still, so by the reduced mass the stretch of a bond to one of its atoms is too low, by up to about half where that atom is much the lighter.", "search": "The learned potential PET-MAD relaxed 112 starts, which were made by bringing the free molecule down onto the face, so a form that lies behind a barrier isn't among them. It then tried 96 changes to the lowest. Another learned potential relaxed 144 more starts. DFT relaxed 4 of the proposed structures. Its metal stayed off the slab. ", "known_errors": ["Against 9 binding energies of H, O and small molecules on Ru, Rh and Ir, derived from measurements, the mean absolute error was 0.33 eV (29% of the mean size) in rev-vdW-DF2, 0.49 (43%) in r²SCAN+rVV10, 0.33 (29%) in optB88-vdW and 0.29 (25%) in RPBE. In rev-vdW-DF2, all of them were too strong. RPBE's error is mostly that of NH₃ and two alkanes, which it binds too weakly or not at all. In rev-vdW-DF2, 7 differences between them of over 0.2 eV (0.61 on average) were 25% off, and 100% had the right sign. So rev-vdW-DF2 missed our pass mark (0.2 eV and 25%, with differences under 50% off and 85% right in sign). Trends between faces are barely tested. No measured case had a halogen, a precursor or a large ligand, or was on Mo or a compound.", "In all 26 whole reactions that were checked against tabulated enthalpies (of metal halides, carbonyls and RuO₄), all four methods put the way from the gaseous precursor to the film too far uphill, by a mean 1.6 to 1.9 eV a molecule (47% to 57% of the mean size). Their spread doesn't show this error, and how it's shared among the steps is unknown.", "A random 75 early fragments were searched again, about three times as hard and from another seed. In rev-vdW-DF2 that found a state over 0.1 eV lower (3% of a mean formation energy) in 6 of them, by at most 0.8 eV. The larger ones among them had had about 50 to 65 starts on PET-MAD, where later ones have 112."], "adsorption_energy_eV": {"reaction": "RuH2(PF3)4(g) → RuH2(PF3)4*", "rev-vdW-DF2": -0.84, "r²SCAN+rVV10": -1.14, "optB88-vdW": -0.97, "RPBE": 0.96, "range": "2.10 eV, 215% of their mean size (0.30 eV without RPBE)", "signs": "differ, but only by RPBE's"}, "formation_energy_eV": {"reaction": "Ru(solid) + 12 HF(g) + 4 PH3(g) → RuH2(PF3)4* + 11 H2(g)", "rev-vdW-DF2": -8.57, "r²SCAN+rVV10": -9.92, "optB88-vdW": -9.23, "RPBE": -4.77, "range": "5.15 eV, 63% of their mean size (1.35 eV without RPBE)", "signs": "agree"}, "desorption": {"about": "Whole, by detailed balance with an ideal gas, assuming that every collision sticks with no barrier, on 15 sites a nm². It may react sooner. The adsorbate's atoms vibrate harmonically on a rigid slab, with imaginary modes and those under 50 cm⁻¹ raised to that, which understates the entropy of what is loosely bound.", "°C": [200, 300, 400], "rev-vdW-DF2_zero_point_change_on_adsorbing_eV": -0.05, "free_energy_of_adsorption_at_10_Pa_eV": {"rev-vdW-DF2": [0.6, 0.9, 1.2], "r²SCAN+rVV10": [0.29, 0.59, 0.89], "optB88-vdW": [0.47, 0.77, 1.06]}, "log10_rate_constant_per_s": {"rev-vdW-DF2": [10.0, 11.5, 12.5], "r²SCAN+rVV10": [6.7, 8.8, 10.2], "optB88-vdW": [8.6, 10.3, 11.5], "range": [3.3, 2.7, 2.3]}, "unbound_at_this_structure_or_too_weakly_bound_for_a_rate_in": ["RPBE"]}, "in_rev-vdW-DF2": {"bonded": "H to 1 Ru (×2)", "bonds_to_the_slab_Å": {"H18–Ru(s)": [1.81], "H19–Ru(s)": [1.8]}, "own_bonds_Å": {"Ru1–P3": 2.31, "F2–P3": 1.56, "P3–F4": 1.59, "P3–F5": 1.56, "Ru1–P7": 2.25, "F6–P7": 1.57, "P7–F8": 1.57, "P7–F9": 1.57, "Ru1–P11": 2.31, "F10–P11": 1.56, "P11–F12": 1.56, "P11–F13": 1.59, "Ru1–P15": 2.25, "F14–P15": 1.57, "P15–F16": 1.57, "P15–F17": 1.57, "Ru1–H18": 1.83, "Ru1–H19": 1.83}, "bader_charge_e": -0.03, "bader_charges_e": {"Ru1": 0.25, "F2": -0.81, "P3": 2.41, "F4": -0.79, "F5": -0.81, "F6": -0.79, "P7": 2.44, "F8": -0.78, "F9": -0.79, "F10": -0.81, "P11": 2.41, "F12": -0.81, "F13": -0.79, "F14": -0.79, "P15": 2.44, "F16": -0.78, "F17": -0.79}, "work_function_eV": {"clean": 5.13, "with_it": 4.6}, "d_band_centre_of_the_bonded_atoms_when_clean_eV": -1.32, "largest_move_of_a_slab_atom_Å": 0.11, "wavenumbers_cm-1": "17 19 21 34 38 39 40 58 72 77 79 94 100 108 109 160 164 173 187 187 194 195 208 214 265 283 297 315 327 352 353 360 371 378 392 458 459 475 476 484 500 791 792 812 820 823 842 843 858 864 867 870 874 880 884 1285 1346", "poses_and_their_eV_above_it_on_the_structures_mesh": [["H to 1 Ru (×2)", 0.0], ["Ru to 1 Ru; H to 1 Ru (×2)", 0.23], ["no bond to the slab", 0.28]], "structure_Å": "Ru1 0.00 0.00 2.94; F2 -0.88 3.32 2.89; P3 -1.33 1.86 3.24; F4 -1.49 2.09 4.80; F5 -2.86 1.91 2.89; F6 1.63 2.62 4.13; P7 1.49 1.06 4.24; F8 1.34 0.96 5.80; F9 3.01 0.69 4.13; F10 0.88 -3.32 2.89; P11 1.33 -1.86 3.24; F12 2.86 -1.91 2.89; F13 1.49 -2.09 4.80; F14 -3.01 -0.69 4.14; P15 -1.49 -1.06 4.25; F16 -1.34 -0.96 5.81; F17 -1.62 -2.62 4.13; H18 -1.13 -0.81 1.74; H19 1.12 0.81 1.74; Ru(s) -1.19 -0.84 -0.06; Ru(s) 1.18 0.84 -0.06"}, "run_times": ["a search for a fragment's poses with the learned potential PET-MAD (131 atoms): 1,279 s on 16 vCPUs (Intel Xeon).", "relaxations with a learned potential, and not DFT (131 atoms): 29 s on one shared H100.", "rev-vdW-DF2 relaxation of a slab, 5 runs (112 to 131 atoms): 51 to 763 s each on 16 vCPUs (AMD EPYC, Intel Xeon).", "rev-vdW-DF2 single point on a slab, with a search for lower electronic states, 3 runs (112 to 131 atoms): 35 to 2,584 s each on 16 vCPUs (AMD EPYC, Intel Xeon).", "r²SCAN+rVV10 single point on a slab, with a search for lower electronic states, 2 runs (112 to 131 atoms): 280 to 960 s each on 16 vCPUs (AMD EPYC, Intel Xeon).", "optB88-vdW single point on a slab, with a search for lower electronic states, 2 runs (112 to 131 atoms): 97 to 127 s each on 16 vCPUs (AMD EPYC, Intel Xeon).", "RPBE single point on a slab, with a search for lower electronic states, 2 runs (112 to 131 atoms): 56 to 106 s each on 16 vCPUs (AMD EPYC, Intel Xeon).", "rev-vdW-DF2 force constants of an adsorbate by finite differences in the DFT code, 4 runs (131 atoms): 765 to 2,581 s each on 16 vCPUs (AMD EPYC, Intel Xeon)."]}